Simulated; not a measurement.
{"formula": "AgGaTe2", "space_group": "R3m", "property": "relaxed structure and formation energy", "method": {"name": "r²SCAN+rVV10", "program": "dft"}, "notes": ["A learned potential took the relaxation's first steps, and DFT finished it. No distortion of lower symmetry was looked for, except any that an order of spins or orbitals brings, so the crystal may be unstable against one.", "The values with spin–orbit coupling rest on a further run, with no atom moved. All the others leave it out.", "The hull is built from a list of measured and predicted phases of these elements, in the same method. Most of those were relaxed by a learned potential and then loosely by DFT, which in a few left the potential's cell as it was.", "In our tests the cohesive energies of 22 transition metals missed by 0.4 eV per atom on average, and a compound carries its elements' errors in proportion.", "The states at the Fermi level are averaged over about 0.1 eV.", "A label such as Te1 counts that element's sites, in the structure's order.", "The formation energy is relative to fcc Ag, α-Ga and trigonal Te.", "r²SCAN+rVV10 puts Cu's and Ag's filled d levels too high, so such a compound's gap is typically 0.6 to 1.1 eV too narrow, and can close."], "values": {"formation_energy_eV_per_atom": -0.196, "energy_above_hull_meV_per_atom": 106, "cohesive_energy_eV_per_atom": 3.0, "band_gap_eV": 0.0, "states_at_fermi_level_per_eV_per_atom": 0.18, "unenhanced_sommerfeld_coefficient_mJ_per_K2_per_mol_of_atoms": 0.43, "density_g_per_cm3": 5.85, "volume_Å3_per_atom": 30.73, "magnetic_order": "none", "formation_energy_with_spin_orbit_eV_per_atom": -0.192, "band_gap_with_spin_orbit_eV": 0.0, "states_at_fermi_level_with_spin_orbit_per_eV_per_atom": 0.14, "dimensions_of_bonding": 3, "is_polar": true, "nearest_neighbours_Å": {"Ga–Te": 2.53, "Ag–Te": 2.69}, "neighbours": {"Ag": "4 Te (3 at 2.69 and 1 at 2.79 Å) [AgTe₄ tetrahedron]", "Ga": "4 Te (1 at 2.53 and 3 at 2.77 Å) [GaTe₄ tetrahedron]", "Te1": "1 Ga at 2.53 Å and 3 Ag at 2.69 Å", "Te2": "3 Ga at 2.77 Å and 1 Ag at 2.79 Å"}, "lowest_mixture_of_other_formulas": [{"formula": "AgGa5Te8", "space_group": "C2", "share_of_atoms": 0.7, "formation_energy_eV_per_atom": -0.359, "structure_is_by_analogy": true}, {"formula": "Ag2Te", "space_group": "P2_1/c", "share_of_atoms": 0.3, "formation_energy_eV_per_atom": -0.081, "structure_is_from": "the Materials Project"}], "energy_above_that_mixture_meV_per_atom": 80}, "measured": ["Measured on AgGaTe2 (I-42d): band gap 1.32 eV.", "Measured on AgGaTe2 (chalcopyrite, I-42d): band gap 1.32 eV (direct).", "Measured on AgGaTe2 (I-42d): cohesive energy 2.81 eV per atom (mass spectrometry).", "Measured on AgGaTe2 (I-42d): cohesive energy 2.81 eV per atom (heat of atomization).", "Measured on AgGaTe2 (chalcopyrite, I-42d): density 6.05 g/cm³ (X-ray).", "Measured on AgGaTe2 (I-42d): formation enthalpy -140.2 kJ/mol.", "Measured on AgGaTe2 (I-42d): formation enthalpy -0.3633 eV/atom.", "Measured on GaAgTe2 (I-42d): volume 29.51 Å³/atom (diffraction)."], "structure": {"cell": {"a": 4.451, "c": 21.499}, "sites": [["Ag", "3a", 0, 0, 0], ["Ga", "3a", 0, 0, 0.4881], ["Te", "3a", 0, 0, 0.3703], ["Te", "3a", 0, 0, 0.8701]], "relaxed_in": "r²SCAN+rVV10", "before_relaxation": {"source": "a calculated one from the Alexandria database", "space_group": "R3m", "cell": {"a": 4.525, "c": 21.824}, "sites": [["Ag", "3a", 0, 0, 0], ["Ga", "3a", 0, 0, 0.4873], ["Te", "3a", 0, 0, 0.3686], ["Te", "3a", 0, 0, 0.8695]]}}, "notes_on_the_results": {"notes": ["Through its 4 Te, Ag shares corners with 6 Ag (Ag–Te–Ag 112°) and 6 Ga. Through its 4 Te, Ga shares corners with 6 Ag and 6 Ga (Ga–Te–Ga 107°).", "The crystal lies 106 meV per atom above another structure of this formula, a measured one (COD 1509354) in space group I-42d. That structure has a formation energy of −0.301 eV per atom and 30.2 Å³ per atom, and is listed with 8 atoms in its primitive cell. On its own mesh of k-points, that structure's gap is 0.8 eV in r²SCAN+rVV10 (a full calculation, which looks between those k-points, may find it up to 1 eV narrower, or closed).", "No lower state came from starting with parallel spins.", "It has no gap, as the valence and conduction bands overlap, by at least 0.27 eV.", "With spin–orbit coupling it has no gap, as the valence and conduction bands overlap by at least 0.09 eV. Without it there is none, as they overlap by at least 0.27 eV. The two overlaps come from different k-points, so a change in them needn't all be the coupling's."], "on_the_method": {"known_error": "On compounds with a large volume per atom in our tests, it missed measured formation enthalpies by 0.06 eV per atom and volumes by 1.7% on average. Its competing phases and elements may have used any of our builds. Put on one zero, their energies agreed within 0.13 meV per atom in nine of ten, but about one magnetic run in fifty ended in another state."}}, "run_times": {"relaxation_and_ground_state": ["The learned potential PET-MAD, first guess at the structure, which DFT may not use (4 atoms): 10 s on 4 vCPUs (AMD EPYC).", "r²SCAN+rVV10 single point, 4 runs (4 atoms): from 8 s (256 k-points, light settings) to 14 s (256 k-points, spin-polarised, light settings) on 4 vCPUs (AMD EPYC), summing to 43 s.", "r²SCAN+rVV10 relaxation (4 atoms, 338 k-points, 7 steps): 18 s on 4 vCPUs (AMD EPYC).", "r²SCAN+rVV10 relaxation (4 atoms, 2,048 k-points, 6 steps): 20 s on 16 vCPUs (AMD EPYC).", "r²SCAN+rVV10 single point with band energies, 3 runs (4 atoms, 392 k-points): from 11 s (bands at 11 k-points) to 23 s (bands at 180 k-points) on 4 vCPUs (AMD EPYC), summing to 48 s.", "r²SCAN+rVV10 single point with band energies (4 atoms, 392 k-points, bands at 664 k-points): 20 s on 16 vCPUs (AMD EPYC).", "r²SCAN+rVV10 single point with density of states (4 atoms, 1,323 k-points): 14 s on 16 vCPUs (AMD EPYC).", "r²SCAN+rVV10+SOC single point with density of states (4 atoms, 1,323 k-points): 19 s on 16 vCPUs (AMD EPYC).", "r²SCAN+rVV10+SOC single point with band energies (4 atoms, 1,323 k-points, bands at 10 k-points): 17 s on 16 vCPUs (AMD EPYC).", "Together these used 32 vCPU-minutes."]}}